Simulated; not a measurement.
{"material": "amorphous SiO₂/largely crystalline HfO₂ with an oxide layer of 50% Ga and 50% Sc", "family": "dipole layers between amorphous silica and largely crystalline hafnia", "design": {"dopant": "Ga", "codopant": "Sc", "share": 50}, "added_cations_1e14_per_cm2": {"Ga": 3.63, "Sc": 3.63}, "method": "Learned potentials made this structure. NEP89 quenched the two films, and PET-MAD relaxed them, and then, with every mass set to 25 u, melted the middle of the stack at 5000 K, held it at 3200 K for 4.5 ps, cooled it to 1400 K in 9 ps and then to 100 K, and relaxed it. r²SCAN at 500 eV (PAW, Γ point, dipole correction) then relaxed it for up to 12 steps, towards 0.12 eV/Å. Atoms tagged 0 stayed where the potentials put them, and those tagged 2 moved as one body. The undoped stacks' and crystalline oxides' values were calculated beforehand in the DFT code, with the same PAW files. A threshold shift is the vacuum step of a blank, which is the same stack with a layer of HfO₂, less this stack's.", "check_against_measurements": "This method missed its check: for six elements, differences between mean shifts were 0.32 V off, where 0.25 was allowed and predicting no change gives 0.44. That supports a large change's direction, and not its size. The other quantities are unchecked. No measured shift was compared for Ga. Measured with Sc alone, in other stacks: −0.05 V for a whole film of its oxide, with fixed charge taken out (Adachi et al., ECS Transactions 11(4), 157, 2007).", "limits": "There is no silicon channel, gate metal or fixed charge, and the layer was put at the interface by hand. The potentials have no explicit long-range electrostatics. PET-MAD's energies favour large dipoles more than r²SCAN's do, so it probably exaggerates differences between layers. The slab's free faces can set its gap. The melt's height is fixed by an assumed volume for each oxide, which the added thickness mostly repeats.", "note": "This is one small glass. Its step scatters from glass to glass by 0.6 to 1.2 V, depending on the layer, so only the mean of many is a prediction. A state's shares are as the DFT code divides it among the atoms, and another division would give other shares.", "zero_of_the_shifts": "The blank only adds HfO₂ to HfO₂, which should shift nothing, yet its vacuum step lies 0.26 ± 0.05 V from that of the stack with no layer, for an unknown cause. So the zero of these shifts is unsure by about that much, and those from the blank were mostly more negative than the measured ones. This layer's mean shift is negative from the blank and positive from the stack with no layer, so the calculation doesn't show which way it moves a threshold.", "threshold_shift_of_all_cells_V": {"mean": -0.052, "standard_error": 0.061, "cells": 126, "mean_from_the_stack_with_no_layer": 0.207}, "r2SCAN": {"vacuum_step_hafnia_less_silica_eV": -1.766, "slab_gap_eV": 4.181, "highest_filled_state_shares": {"O": 0.95, "Si": 0.01, "Hf": 0.03, "Sc": 0.01, "Ga": 0.0}, "lowest_empty_state_shares": {"O": 0.37, "Si": 0.0, "Hf": 0.47, "Sc": 0.14, "Ga": 0.01}, "threshold_shift_V": 0.49, "largest_force_left_eV_per_angstrom": 0.096, "dopants": {"Ga": {"effective_coordination_number": 4.45, "oxygen_bond_angstrom": 1.897, "share_of_its_oxygens_on_Si": 0.33, "share_of_its_oxygens_on_Hf": 0.78}, "Sc": {"effective_coordination_number": 4.51, "oxygen_bond_angstrom": 2.066, "share_of_its_oxygens_on_Si": 0.42, "share_of_its_oxygens_on_Hf": 0.68}}, "Si_O_Si_bridges": 40, "oxygens_on_one_Si": 16, "O_O_bonds": 0}, "structure_from_the_learned_potentials": {"cell_angstrom": [10.5, 10.5, 29.0], "elements": "O O O O O O Si O Si Si Si O O O O O Si Si Si O O O O O O Si Si Si O O O Si O O O O Si O O O O Si O O O O Si Si O O Si Si O O Si O O O O O Si Si Si Si O O O Si O O O Si O O Hf O O Hf Hf Hf O O O Hf O O O O Hf O O O Hf O O Hf O O O O Hf O Hf O O Hf O O O O O O Hf Hf Hf O Hf Hf O O O Hf Hf O Hf O O O Hf O Hf O O O O O O O O Hf Hf O O Hf O Sc Sc Ga Ga O O Sc Ga O O O O O Sc Ga O O O O", "tags": "01000110010010111010110110011101111010000110111101110000110000011010101022221112112112212212212122211122122221112211111112221112121121212122221111111111111111111111", "positions_angstrom": [[2.609, 7.785, 8.419], [8.731, 4.85, 12.42], [5.663, 5.964, 8.636], [4.306, 8.141, 6.471], [8.296, 1.01, 6.307], [4.772, 9.439, 15.046], [7.692, 1.766, 13.182], [8.242, 5.737, 7.631], [5.286, 4.387, 8.57], [9.877, 3.66, 12.05], [10.488, 8.053, 6.585], [6.395, 3.799, 7.56], [3.748, 3.058, 11.903], [2.153, 3.563, 5.851], [5.454, 3.703, 10.045], [1.34, 9.751, 9.524], [2.438, 4.05, 11.726], [8.825, 5.439, 6.144], [1.274, 8.158, 9.25], [3.838, 4.085, 7.908], [5.041, 1.121, 10.474], [2.767, 5.527, 12.281], [0.274, 1.742, 6.141], [6.46, 2.414, 12.266], [2.756, 0.047, 13.743], [6.728, 1.001, 6.638], [0.624, 3.317, 6.385], [1.799, 9.236, 14.068], [7.663, 7.084, 9.961], [9.925, 0.348, 10.996], [6.477, 1.127, 8.266], [5.818, 0.175, 9.406], [9.084, 4.768, 14.955], [6.945, 9.748, 10.138], [4.989, 1.5, 14.431], [6.797, 8.0, 7.655], [0.817, 3.399, 9.499], [1.538, 8.068, 6.067], [9.853, 0.628, 8.335], [2.889, 5.972, 6.396], [6.051, 10.086, 6.214], [1.786, 6.463, 13.205], [1.144, 1.845, 9.721], [4.785, 4.361, 5.491], [3.142, 0.882, 16.168], [2.073, 4.187, 10.145], [3.944, 0.331, 14.818], [0.28, 0.466, 9.672], [9.567, 6.902, 5.847], [9.982, 3.866, 10.407], [7.225, 8.397, 10.987], [7.895, 5.214, 13.904], [9.976, 4.324, 5.815], [4.895, 9.647, 8.535], [7.15, 6.618, 8.448], [6.222, 2.207, 5.654], [0.984, 3.604, 12.46], [0.216, 6.47, 12.877], [7.487, 4.775, 5.382], [0.604, 3.731, 7.939], [3.409, 4.463, 6.374], [5.507, 8.925, 7.217], [6.265, 3.812, 5.94], [5.177, 2.578, 11.21], [2.357, 7.982, 13.185], [0.049, 7.833, 8.236], [9.136, 2.382, 12.686], [2.859, 7.511, 6.835], [8.716, 8.443, 11.707], [9.984, 9.557, 6.236], [6.049, 8.127, 12.03], [9.77, 0.587, 6.728], [8.88, 3.681, 21.604], [1.887, 8.932, 21.611], [7.13, 10.345, 22.09], [3.63, 1.286, 23.618], [0.421, 4.77, 19.896], [3.844, 0.905, 18.171], [1.884, 3.094, 19.637], [5.382, 2.433, 23.192], [3.074, 4.948, 19.785], [5.809, 4.605, 17.56], [3.636, 8.977, 23.57], [9.264, 5.804, 16.686], [5.449, 2.05, 17.421], [1.883, 6.21, 21.802], [7.133, 6.536, 23.614], [7.078, 4.746, 19.914], [7.132, 5.095, 22.088], [1.883, 3.682, 21.607], [0.568, 7.579, 19.686], [5.385, 3.679, 21.605], [3.631, 10.345, 22.093], [5.157, 7.373, 18.258], [8.882, 8.93, 21.608], [9.15, 8.13, 19.666], [0.134, 6.536, 23.616], [5.381, 0.958, 21.804], [7.132, 1.287, 23.614], [7.12, 7.644, 19.889], [3.782, 8.227, 16.667], [2.582, 8.155, 18.402], [8.881, 2.433, 23.189], [3.633, 3.728, 23.564], [1.855, 5.778, 14.657], [1.884, 7.681, 23.194], [1.882, 0.96, 21.803], [0.132, 1.288, 23.616], [3.634, 6.534, 23.614], [4.858, 9.752, 17.692], [7.694, 2.175, 14.837], [0.563, 2.964, 15.525], [0.132, 10.346, 22.092], [3.632, 5.095, 22.088], [8.985, 0.716, 18.919], [8.87, 9.308, 18.181], [1.96, 4.434, 16.024], [6.792, 6.243, 18.457], [8.819, 3.954, 17.338], [9.588, 1.259, 17.012], [10.379, 2.317, 19.458], [5.383, 7.682, 23.19], [1.882, 2.432, 23.192], [0.131, 8.978, 23.567], [5.588, 9.014, 19.498], [3.754, 10.071, 19.972], [7.561, 6.748, 16.693], [8.882, 0.957, 21.802], [1.856, 6.252, 18.834], [5.38, 8.93, 21.605], [5.721, 2.887, 15.579], [7.094, 10.316, 19.916], [5.383, 6.207, 21.799], [10.455, 10.093, 20.026], [7.13, 8.978, 23.564], [7.708, 2.326, 19.211], [7.132, 3.729, 23.566], [7.871, 0.172, 13.105], [0.129, 3.729, 23.563], [0.132, 5.097, 22.089], [8.883, 7.682, 23.193], [8.883, 6.209, 21.802], [0.707, 5.614, 17.237], [9.034, 3.927, 19.427], [3.113, 6.025, 17.101], [9.708, 6.706, 11.305], [1.139, 1.375, 16.759], [9.486, 9.982, 12.505], [4.711, 5.467, 16.359], [0.883, 7.28, 10.515], [2.109, 8.845, 15.638], [5.79, 3.172, 19.231], [9.214, 2.775, 15.875], [0.264, 9.639, 13.756], [2.072, 3.054, 17.634], [3.962, 3.945, 15.558], [3.855, 2.343, 19.608], [6.55, 4.441, 14.426], [6.012, 7.961, 13.996], [1.725, 9.347, 19.56], [1.847, 0.497, 18.45], [8.942, 6.133, 18.754], [7.6, 6.782, 13.853], [4.881, 6.973, 15.38]]}, "structure_after_r2SCAN": {"cell_angstrom": [10.5, 10.5, 29.0], "elements": "O O O O O O Si O Si Si Si O O O O O Si Si Si O O O O O O Si Si Si O O O Si O O O O Si O O O O Si O O O O Si Si O O Si Si O O Si O O O O O Si Si Si Si O O O Si O O O Si O O Hf O O Hf Hf Hf O O O Hf O O O O Hf O O O Hf O O Hf O O O O Hf O Hf O O Hf O O O O O O Hf Hf Hf O Hf Hf O O O Hf Hf O Hf O O O Hf O Hf O O O O O O O O Hf Hf O O Hf O Sc Sc Ga Ga O O Sc Ga O O O O O Sc Ga O O O O", "tags": "01000110010010111010110110011101111010000110111101110000110000011010101022221112112112212212212122211122122221112211111112221112121121212122221111111111111111111111", "positions_angstrom": [[2.609, 7.785, 8.419], [8.967, 4.806, 12.198], [5.663, 5.964, 8.636], [4.306, 8.141, 6.471], [8.296, 1.01, 6.307], [5.061, 9.601, 14.79], [7.845, 1.784, 13.13], [8.242, 5.737, 7.631], [5.286, 4.387, 8.57], [10.075, 3.556, 11.936], [10.488, 8.053, 6.585], [6.395, 3.799, 7.56], [3.898, 3.113, 11.924], [2.153, 3.563, 5.851], [5.518, 3.702, 10.025], [1.269, 9.622, 9.655], [2.588, 4.077, 11.622], [8.825, 5.439, 6.144], [1.261, 8.052, 9.276], [3.838, 4.085, 7.908], [5.093, 1.118, 10.5], [2.854, 5.624, 11.976], [0.274, 1.742, 6.141], [6.666, 2.432, 12.151], [3.001, 0.16, 13.49], [6.728, 1.001, 6.638], [0.624, 3.317, 6.385], [2.047, 9.346, 13.816], [7.682, 7.113, 9.946], [10.048, 0.602, 10.969], [6.477, 1.127, 8.266], [5.825, 0.181, 9.394], [9.32, 4.822, 14.702], [7.023, 9.802, 10.047], [5.226, 1.648, 14.206], [6.797, 8.0, 7.655], [0.981, 3.242, 9.412], [1.538, 8.068, 6.067], [9.853, 0.628, 8.335], [2.889, 5.972, 6.396], [6.051, 10.086, 6.214], [1.997, 6.604, 12.969], [1.403, 1.693, 9.461], [4.785, 4.361, 5.491], [3.408, 1.001, 15.913], [2.221, 4.046, 10.049], [4.191, 0.462, 14.554], [0.358, 0.452, 9.612], [9.567, 6.902, 5.847], [10.137, 3.529, 10.321], [7.359, 8.48, 10.894], [8.135, 5.255, 13.646], [9.976, 4.324, 5.815], [4.895, 9.647, 8.535], [7.15, 6.618, 8.448], [6.222, 2.207, 5.654], [1.155, 3.653, 12.391], [0.381, 6.627, 12.987], [7.487, 4.775, 5.382], [0.604, 3.731, 7.939], [3.409, 4.463, 6.374], [5.507, 8.925, 7.217], [6.265, 3.812, 5.94], [5.295, 2.587, 11.196], [2.537, 8.129, 12.846], [0.049, 7.833, 8.236], [9.332, 2.385, 12.748], [2.859, 7.511, 6.835], [8.881, 8.617, 11.528], [9.984, 9.557, 6.236], [6.232, 8.265, 12.007], [9.77, 0.587, 6.728], [9.251, 3.961, 21.271], [2.258, 9.212, 21.278], [7.502, 10.625, 21.756], [4.002, 1.566, 23.285], [0.78, 5.049, 19.572], [4.155, 1.105, 17.923], [2.232, 3.313, 19.342], [5.753, 2.712, 22.859], [3.449, 5.201, 19.473], [6.157, 4.828, 17.253], [4.007, 9.257, 23.236], [9.621, 6.053, 16.312], [5.743, 2.26, 17.217], [2.255, 6.49, 21.468], [7.504, 6.816, 23.28], [7.44, 5.027, 19.586], [7.503, 5.375, 21.754], [2.254, 3.962, 21.273], [0.905, 7.846, 19.35], [5.756, 3.959, 21.272], [4.003, 10.624, 21.759], [5.518, 7.603, 17.953], [9.253, 9.21, 21.274], [9.471, 8.389, 19.328], [0.505, 6.816, 23.282], [5.752, 1.238, 21.47], [7.504, 1.567, 23.28], [7.48, 7.872, 19.542], [4.131, 8.413, 16.388], [2.972, 8.38, 18.15], [9.252, 2.713, 22.856], [4.005, 4.007, 23.23], [2.309, 5.937, 14.398], [2.256, 7.961, 22.86], [2.254, 1.239, 21.47], [0.503, 1.567, 23.283], [4.005, 6.814, 23.281], [5.214, 9.987, 17.379], [7.873, 2.273, 14.753], [0.875, 3.171, 15.293], [0.504, 10.626, 21.758], [4.004, 5.375, 21.754], [9.298, 0.973, 18.625], [9.208, 9.565, 17.846], [2.276, 4.615, 15.769], [7.149, 6.481, 18.082], [9.167, 4.218, 17.053], [9.892, 1.488, 16.727], [10.72, 2.58, 19.132], [5.754, 7.962, 22.856], [2.254, 2.712, 22.858], [0.503, 9.258, 23.234], [5.96, 9.254, 19.162], [4.188, 10.352, 19.66], [7.911, 7.0, 16.286], [9.254, 1.236, 21.468], [2.203, 6.475, 18.533], [5.752, 9.21, 21.271], [5.969, 3.022, 15.371], [7.476, 10.558, 19.592], [5.754, 6.487, 21.466], [10.768, 10.353, 19.708], [7.501, 9.258, 23.23], [8.041, 2.598, 18.923], [7.504, 4.009, 23.232], [8.024, 0.181, 13.11], [0.501, 4.009, 23.229], [0.503, 5.377, 21.755], [9.254, 7.962, 22.859], [9.254, 6.489, 21.468], [1.037, 5.825, 16.934], [9.386, 4.199, 19.102], [3.46, 6.241, 16.831], [9.726, 6.765, 11.492], [1.446, 1.583, 16.488], [9.666, 10.105, 12.404], [5.024, 5.635, 16.043], [0.873, 7.081, 10.476], [2.418, 8.917, 15.36], [6.118, 3.429, 18.974], [9.498, 2.991, 15.617], [0.49, 9.751, 13.6], [2.447, 3.208, 17.348], [4.247, 4.106, 15.323], [4.167, 2.575, 19.355], [6.77, 4.579, 14.179], [6.497, 8.18, 13.914], [1.983, 9.542, 19.224], [2.153, 0.696, 18.196], [9.29, 6.405, 18.359], [8.009, 6.834, 13.435], [5.267, 7.158, 15.126]]}, "run_times": ["melt and quench of 2 cells with the learned potential PET-MAD, 64 runs (164 atoms): 2,582 to 6,351 s each on 4 vCPUs (AMD EPYC, Intel Xeon).", "r²SCAN relaxation, 127 runs (164 atoms): 113 to 1,102 s each on 16 vCPUs (AMD EPYC, Intel Xeon).", "HSE06 single point, 4 runs (164 atoms): 692 to 893 s each on 16 vCPUs (AMD EPYC, Intel Xeon)."]}